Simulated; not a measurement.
{"material": "amorphous Si₈₄Zr₁₆ oxynitride with 29% N", "nominal_atomic_percent": {"N": 18.44, "O": 45.15, "Si": 30.58, "Zr": 5.83}, "how_its_cells_were_made": "The learned potential PET-MAD-S 1.6 cooled 6 melts of about 98 atoms (starting temperature 4000 to 4300 K) at 88 to 95 K/ps, with its pressure corrected to DFT's, to 45% of their starting temperature, and then to 300 K in a few ps. VASP, in r²SCAN+rVV10 without spin, then relaxed each glass's atoms and volume at 0 K. Springs kept the hot anions from pairing. So fast a quench leaves more disorder than a real glass has, and the composition may really crystallise or unmix.", "cells": 6, "density": {"method": "The volume that VASP's r²SCAN+rVV10 gave after the learned potential's quench.", "known_error": "It was 4% from the measured density (root mean square) in 45 oxide glasses and dense films.", "g_per_cm3": 3.0}, "thermal_conductivity": {"method": "Calculated by the harmonic theory of Allen and Feldman, in r²SCAN+rVV10 without spin, by our plane-wave PAW DFT code. That relaxed each cell's atoms again at its volume, to 0.003 eV/Å, and found its force constants by perturbation theory, at 500 eV and Γ. They were interpolated to 4×4×4 wavevectors, with the long-ranged forces of the Born charges. A mode's diffusivity sums its couplings to the others by the heat flux, and we gave that sum's delta function a Gaussian's standard deviation of 1.6 meV, which is four spacings of the lower half of the modes. The modes have Bose–Einstein statistics, and the structure is frozen at every temperature. Anharmonicity, the long free paths of sound waves, any electrons' heat and a film's interfaces are left out.", "known_error": "It usually reads low, and it failed its check on films. For about 55 bulk oxide glasses at room temperature, it gave a median 0.8 of the measured value, and 0.65 to 1.1 for eight in ten. About a quarter of those were measured as diffusivities, which we multiplied by our own heat capacities. For 19 oxide and nitride films the median was 0.8 too, but that range was 0.5 to 1.6, and it predicted the changes between one laboratory's films no better than assuming none. In–Zn and In–Ga–Zn oxides read 0.45 to 0.75, and no oxide of Hf or Zr could be checked. Other temperatures are nearly unchecked, and the cold values can be much lower still, as Si₃N₄'s was at 100 K.", "numerical_tests": "In tests on three to fourteen oxide cells each, other k-points, a higher cutoff or HSE06 moved the value at 300 K by under 2%. Twice the atoms moved Al₂O₃'s by 2%, and SiO₂'s by −1 ± 8%. VASP's force constants, with our own sum, agreed within 3% in two cells.", "cautions": ["Some of these results are doubtful; see the notes after them."], "at_300_k_w_per_m_k": 0.886, "its_standard_error_over_the_cells": 0.02, "by_cell_at_300_k_w_per_m_k": {"1": 0.854, "2": 0.976, "3": 0.933, "4": 0.884, "5": 0.855, "6": 0.816}, "thermal_diffusivity_at_300_k_mm2_per_s": 0.465, "by_temperature_w_per_m_k": {"100 K": 0.405, "150 K": 0.585, "200 K": 0.715, "250 K": 0.812, "300 K": 0.886, "400 K": 0.99, "500 K": 1.05, "600 K": 1.1}, "notes_on_the_results": {"cautions": ["In cell 6, some interpolated modes away from Γ are imaginary, and are left out."]}}, "minimum_thermal_conductivity": {"method": "Cahill and Pohl's formula, for comparison, with the speeds of sound from Voigt's averages of VASP's r²SCAN+rVV10 elastic constants. For those a learned potential proposed how the ions follow a strain.", "known_error": "For about 75 oxides and nitrides, the value at 300 K was a median 1.0 times the measured one, and 0.7 to 1.6 for eight in ten. Such cells' Young's moduli average about a fifth under the measured ones, so the speeds are probably a tenth low.", "longitudinal_and_transverse_speeds_km_per_s": [6.59, 3.78], "at_300_k_w_per_m_k": 1.2, "at_high_temperature_w_per_m_k": 1.4}, "thermodynamics": {"method": "Our harmonic sums over the same r²SCAN+rVV10 modes of our DFT code, at constant volume.", "known_error": "They weren't checked against measurements. They leave out anharmonicity, expansion, the glass transition and the configurational entropy.", "heat_capacity_j_per_g_k": {"100 K": 0.211, "150 K": 0.343, "200 K": 0.457, "250 K": 0.554, "300 K": 0.635, "400 K": 0.756, "500 K": 0.836, "600 K": 0.89}, "vibrational_entropy_at_300_k_j_per_k_and_mole_of_atoms": 13.6, "zero_point_energy_mev_per_atom": 101.0}, "vibrations": {"method": "Our sums over the same harmonic r²SCAN+rVV10 modes and Allen–Feldman diffusivities of our DFT code, with the cells pooled. A participation ratio is 1 where all atoms share a mode's energy equally.", "known_error": "They weren't checked against measurements. In four cells of various glasses, VASP's wavenumbers agreed within about 5 cm⁻¹ (root mean square). So small a cell describes the lowest band poorly, and overstates a localised mode's participation ratio.", "columns": ["per cent of the modes", "their mean diffusivity in mm²/s", "per cent of the conductivity at 300 K", "their mean participation ratio at Γ", "per cent of the infrared intensity at Γ, by the Born charges of every cell"], "by_wavenumber_per_cm": {"0 to 100": [4.3, 0.929, 14.2, 0.26, 0.2], "100 to 200": [11.5, 0.66, 25.8, 0.39, 1.0], "200 to 300": [13.1, 0.523, 21.7, 0.44, 2.5], "300 to 400": [13.1, 0.43, 16.0, 0.48, 4.4], "400 to 500": [10.9, 0.334, 9.0, 0.42, 8.2], "500 to 600": [7.8, 0.27, 4.4, 0.34, 6.0], "600 to 700": [6.5, 0.261, 2.8, 0.29, 6.5], "700 to 800": [7.2, 0.234, 2.2, 0.27, 8.3], "800 to 900": [6.3, 0.175, 1.2, 0.21, 16.2], "900 to 1000": [7.1, 0.189, 1.1, 0.17, 20.8], "1000 to 1100": [6.5, 0.247, 1.0, 0.19, 17.0], "1100 to 1200": [4.7, 0.258, 0.6, 0.14, 7.3], "1200 to 1300": [0.9, 0.141, 0.0, 0.05, 1.5], "1300 to 1400": [0.1, 0.007, 0.0, 0.02, 0.1]}}, "dielectric_response": {"method": "Perturbation theory in r²SCAN+rVV10 by our DFT code, on a shifted 2×2×2 mesh, with the ions' part from the harmonic modes at Γ. One soft mode can dominate that part in a cell, so these are medians over every cell.", "known_error": "These weren't themselves checked against measurements. In 356 oxide cells both constants were a median 2% above those of a method in VASP, whose static constant erred by about 25% against measured oxides. That one was 1.6 to 1.8 times too high for five of nine films with much La or Zr, and only 0.4 to 0.6 of the four highest measured constants, those of Nb₂O₅, SrTa₂O₆, LaLuO₃ and a bismuth borate.", "electronic_dielectric_constant": 3.07, "static_dielectric_constant": 7.45, "mean_born_charges_e": {"N": -2.21, "O": -1.88, "Si": 3.27, "Zr": 4.42}}, "run_times": ["r²SCAN+rVV10 relaxation, perturbation theory with a field and Allen–Feldman sums in our DFT code, 6 runs (96 to 99 atoms): 301 to 515 s each on 16 vCPUs (AMD EPYC)."]}